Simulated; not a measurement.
{"formula": "NbV2O7", "space_group": "Pa-3", "property": "surface energy and work function", "of": {"face": "(1 1 1)", "terminations": ["3 O, with V at 0.08 Å beneath it as cut", "3 O, with 3 O at 0.64 Å and 3 V at 0.80 Å beneath it as cut"]}, "method": {"name": "r²SCAN on a slab", "program": "dft", "known_error": "In our r²SCAN tests on four faces of Fe and Ni, work functions were 0.25 to 1.0 eV too low, and Fe's mean surface energy matched measurement; other magnets' are untested."}, "notes": ["The slab was started in the crystal's magnetic order, and no other was tried at the face.", "The surface stress is rough: in our test on one face of a metal, it went from 0.8 to 1.9 N/m with the mesh and the thickness.", "The slab's two sides differ, so its energy and stress are their means, and any pair of numbers is in the order of the terminations.", "The slab's atoms weren't shaken in DFT, so any distortion that orders the orbitals at the face may have been missed. In our tests with a U on six faces whose ions have a choice of orbitals, shaking lowered two surface energies, by 12 and 23%.", "The slab is bare and stoichiometric. A learned potential (PET-OMat) chose its cut and starting positions, from which r²SCAN relaxed it, with its middle held. A reconstruction may have been missed, and no other thickness was tried.", "The remaining notes are on the crystal's structure and ground state.", "Without a U, r²SCAN can turn an insulating oxide or halide with moments into a metal.", "r²SCAN can give a metal moments that are too large, or that the real one lacks, and can choose the wrong order."], "caution": "Some of these results are doubtful; see the notes after them.", "structure": {"cell": {"a": 8.745}, "sites": [["Nb", "4a", 0, 0, 0], ["V", "8c", 0.384, 0.384, 0.384], ["O", "4b", 0.5, 0.5, 0.5], ["O", "24d", 0.0631, 0.697, 0.4078]], "relaxed_in": "r²SCAN", "starting_structure": "a calculated one from the Alexandria database", "slab": {"atoms": 120, "thickness_A": 15.1, "surface_cell": {"a": 12.37, "b": 12.37, "gamma": 60.0}}}, "values": {"mean_surface_energy_J_per_m2": 0.8, "work_function_eV": [5.72, 6.07], "mean_tensile_surface_stress_averaged_over_directions_N_per_m": 0.4, "outer_atoms_move_out_from_slab_middle_A": [{"O": 0.57}, {"O": 0.41}]}, "ground_state": {"method": "r²SCAN", "program": "dft", "energy_above_hull_meV_per_atom": 34, "magnetic_order": "ferromagnetic", "kind_of_order_is_decided_in_this_method": false}, "notes_on_the_results": {"notes": ["Relaxing forms new V–O bonds of 1.82 Å in place of severed ones.", "It moves O atoms by up to 2.3 Å, so the values are of a face that has rearranged, and may no longer end as it was cut.", "Relaxed in a learned potential, the crystal itself gains a little by distorting, which may have lowered this surface energy by up to 0.03 J/m².", "The cut breaks 4.5 Nb–O (1.98 Å) and 3.0 V–O (1.71 to 1.76 Å) bonds per nm², for the two new faces together.", "In r²SCAN+U (U = 1 eV on V) the crystal is a metal. Here it's relaxed and cut without the U, which our slabs keep only for closed shells, or for magnets with a clear gap. The slab's d or f electrons may still have settled in other orbitals than the crystal's, which isn't checked directly.", "The remaining notes are on the crystal's structure and ground state.", "The magnetic order is undecided, since the lowest states are too close to rank with confidence.", "The ground state's Fermi level lies about 0.8 eV above a gap of about 2.2 eV, with 4 electrons between them for every 40 atoms."]}, "run_times": {"this_property": ["The learned potential PET-OMat, first guess at the structure, which DFT may not use (40 atoms): 21 s on 4 vCPUs (AMD EPYC).", "The learned potential PET-OMat, screening and relaxations of candidate slabs, 5 runs: from 9 s (at most 96 atoms) to 15 min (at most 172 atoms, 5 faces) on 16 vCPUs, summing to 27 min.", "r²SCAN relaxation in a fixed cell, 2 runs (80 atoms, spin-polarised, cell with vacuum): 4.6 min (25 k-points, 7 steps) and 4.7 min (15 k-points, 8 steps) on 16 vCPUs (AMD EPYC).", "r²SCAN single point, 3 runs (spin-polarised): from 2.6 min (40 atoms, 392 k-points) to 5.2 min (80 atoms, 35 k-points, cell with vacuum) on 16 vCPUs, summing to 11 min.", "r²SCAN single point (40 atoms, 385 k-points, spin-polarised): 7 s on one H100 GPU.", "r²SCAN relaxation in a fixed cell (120 atoms, 9 k-points, spin-polarised, cell with vacuum, 9 steps): 8.4 min on 16 vCPUs (Intel Xeon).", "r²SCAN single point, 2 runs (spin-polarised): 5.8 min (40 atoms, 325 k-points) and 9.9 min (120 atoms, 25 k-points, cell with vacuum) on 16 vCPUs (Intel Xeon).", "Together these used 19 vCPU-hours and 7 s of an H100.", "These runs were for 3 cuts of its faces together."]}}